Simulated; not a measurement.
{"formula": "KNaRuCl6", "space_group": "P-31c", "property": "refractive index and optical absorption", "method": {"name": "r²SCAN+rVV10 by independent particles, moved to HSE06's gap, without excitons, local fields, phonons or spin–orbit coupling", "program": "dft", "known_error": "We have no test on magnets, and in our tests on 54 other crystals with direct gaps over 1.2 eV, it missed the refractive index measured below the gap by 3% on average."}, "notes": ["The onsets share the error of HSE06's gap. In our one test on a magnet of a 4d or 5d metal HSE06's gap was about 2 eV wider than the measured one, and in 44 magnetic insulators of 3d metals it missed by 0.7 eV on average.", "The remaining notes are on the crystal's structure and ground state.", "Without a U, the gap in r²SCAN+rVV10 of a compound with moments on an open d shell can be several times too narrow.", "r²SCAN+rVV10 can choose the wrong magnetic order, or give one to a crystal that really has none."], "caution": "Some of these results are doubtful; see the notes after them.", "structure": {"cell": {"a": 6.773, "c": 12.439}, "sites": [["K", "2b", 0, 0, 0], ["Na", "2c", "1/3", "2/3", 0.25], ["Ru", "2d", "2/3", "1/3", 0.25], ["Cl", "12i", 0.0468, 0.3921, 0.6406]], "relaxed_in": "r²SCAN+rVV10", "starting_structure": "a calculated one from the Alexandria database"}, "values": {"refractive_index_at_long_wavelengths": 1.87, "electronic_permittivity": 3.5, "refractive_index_at_589_nm": 1.76, "refractive_index_at_589_nm_by_polarisation": {"across c": 1.76, "along c": 1.75}, "birefringence_at_long_wavelengths": 0.043, "birefringence_at_589_nm": 0.379, "abbe_number": null, "onset_of_direct_absorption_at_1_per_μm_eV": 1.88, "onset_above_band_gap_eV": 0.03, "onset_of_direct_absorption_at_10_per_μm_eV": 1.96, "direct_absorption_at_589_nm_per_μm": 0.12, "efficiency_of_an_ideal_solar_cell_0.5_μm_thick_by_direct_absorption_percent": 12.1}, "ground_state": {"method": "r²SCAN+rVV10", "program": "dft", "energy_above_hull_meV_per_atom": 58, "magnetic_order": "antiferromagnetic"}, "notes_on_the_results": {"notes": ["Every transition is moved up by 1.37 eV, which makes the least direct gap 1.88 eV, as in HSE06. The band gap in HSE06 is 1.85 eV, and without phonons nothing is absorbed between the two.", "The transition across r²SCAN+rVV10's least direct gap is forbidden or nearly so: its Kane energy 2|p|²/m is under 0.01 eV. No transition at that point up to 3.0 eV higher has a mean Kane energy of 1 eV. But absorption is strong just above that gap, so the transition across the least direct gap doesn't describe the edge.", "The polarisations' onsets lie close together: their spread, from where one reaches 1 per μm to where all do, is 0.03 eV.", "Up to 9 eV, the mean ε₂, smoothed by 0.1 eV, has 5 peaks, of which the lowest in energy and the most prominent are 0.95 at 2.0 eV, 3.6 at 3.8 eV, 3.6 at 5.4 eV and 5.8 at 6.8 eV.", "Light of 589 nm lies above the direct gap, so the index there is the real part of a complex one, which we haven't tested and which can change fast with the wavelength. The mean index doesn't rise from 656 nm to 486, where it is 2.22 and 1.93, so it has no Abbe number.", "Sunlight (AM1.5G) offers 18.3 mA/cm² above the band gap of 1.85 eV, of which a film 500 nm thick on a mirror, with no reflection at its front, absorbs 8.6. With only the radiative loss of a perfect absorber with that gap, a film's efficiency would be 12.1%. That is as uncertain as the absorption near the edge.", "The shift exceeds the gap that it corrects, so the strength of the absorption near the edge is uncertain. Where that absorption is strong, the index is uncertain too, even at long wavelengths. In a magnet one shift for all transitions is crude, and those within an ion's own shell, which colour many such crystals, are missing. Its magnetic order, with its orbitals, has less symmetry than the given structure, and so adds to any difference between polarisations. Domains, or warmth, would average that part out.", "The order of its spins splits polarisations that the given structure makes alike, so the spread of the onsets is unsure, and the birefringence may owe something to that order.", "The remaining notes are on the crystal's structure and ground state.", "A distortion to a lower symmetry strains the crystal by up to 0.3% and shifts atoms by up to 0.03 Å, which is averaged out in the structure that is given.", "The ground state leaves out spin–orbit coupling, which is strong on Ru, and can change or remove the moments, and with them the order and any gap."]}, "run_times": {"this_property": ["HSE06 single point with band energies (36 atoms, 6 k-points, bands at 6 k-points, spin-polarised): 2.5 min on 32 vCPUs (Intel Xeon).", "r²SCAN+rVV10 single point with independent-particle optics (36 atoms, 48 k-points, 12-point k-mesh for the optics, 347 bands, k·p interpolation between the k-points, spin-polarised): 3.8 min on 16 vCPUs (Intel Xeon).", "r²SCAN+rVV10 single point with independent-particle optics (36 atoms, 48 k-points, 1 k-point for the optics, 75 empty bands, spin-polarised): 2.1 min on 16 vCPUs (AMD EPYC).", "Together these used 2.9 vCPU-hours."]}}